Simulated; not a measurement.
{"formula": "NaAgMnBr6", "space_group": "P312", "property": "orbital make-up of the electronic states", "method": {"name": "r²SCAN+U+rVV10 (U = 1.7 eV on Mn), with Löwdin's projections of the states", "program": "our DFT code", "known_error": "In our tests on eleven compounds of Cr to Ni, VASP's U, which acts on other orbitals than our DFT code's, gave the d states 1 to 9 points more of the valence edge, in one made the lowest empty state another band's, and moved the d states' centre up by up to 0.4 eV and the anion's p down by up to 0.6 in the five where those were compared, while another choice of orbitals often changes a share by 10 to 60% of itself."}, "notes": ["Our DFT code projects the states on free atoms' orbitals, made orthogonal by Löwdin's method, and our own script averages over energy, so counts and shares are approximate.", "A shell's centre is the mean energy of the middle 80% of its filled states, over all its element's atoms, and its marks are the means around their 10% and 90% points. Its count includes its share of the bonds, so a formally empty shell has one too.", "Energies are from the valence-band top, and states are counted down to −12 eV, or −17 for Br 4p. A shell may have gaps between its marks, so its centre is a mean and needn't be a level. Weight in a distant band can pull a mark far out, and the centre too.", "The U lowers the filled states of the shell that it acts on and raises the empty ones, so these figures depend on its size.", "The shares of the highest filled and the lowest empty state are means over any states that are degenerate with them. Those within 0.3 eV can differ, since a flatter band nearby can outweigh that state.", "The rest of the states lies in shells that aren't named, such as most elements' outer s, or in no orbital, as between the atoms. Most metals' empty p shells aren't projected on, so their neighbours' counts and shares take in part of that weight.", "These states are calculated without spin–orbit coupling, which would split Br 4p.", "The remaining notes are on the crystal's structure and ground state.", "r²SCAN+U+rVV10 can choose the wrong magnetic order, or give one to a crystal that really has none."], "caution": "The crystal's structure or ground state is in some doubt; see the notes after the results.", "values": {"filled_shells": {"Ag 4d": {"electrons_per_atom": 9.5, "centre_eV": -3.91, "lower_mark_eV": -4.7, "upper_mark_eV": -1.9}, "Mn 3d": {"electrons_per_atom": 5.2, "centre_eV": -3.25, "lower_mark_eV": -4.1, "upper_mark_eV": -1.0}, "Br 4p": {"electrons_per_atom": 5.5, "centre_eV": -1.88, "lower_mark_eV": -3.9, "upper_mark_eV": -0.4}}, "shares_within_0.3_eV_of_the_valence_band_top_percent": {"Br 4p": 78, "Mn 3d": 13, "Ag 4d": 8, "the rest": 1}, "shares_within_0.3_eV_of_the_conduction_band_bottom_percent": {"Br 4p": 76, "Ag 4d": 20, "Mn 3d": 3, "the rest": 1}, "shares_of_the_highest_filled_state_percent": {"Br 4p": 78, "Mn 3d": 16, "Ag 4d": 5, "the rest": 1}, "shares_of_the_lowest_empty_state_percent": {"Br 4p": 74, "Ag 4d": 23, "Mn 3d": 1, "the rest": 2}}, "structure": {"cell": {"a": 6.75, "c": 6.4}, "sites": [["Na", "1a", 0, 0, 0], ["Ag", "1d", "1/3", "2/3", 0.5], ["Mn", "1f", "2/3", "1/3", 0.5], ["Br", "6l", 0.3614, 0.0042, 0.7386]], "relaxed_in": "r²SCAN+U+rVV10 (U = 1.7 eV on Mn)", "starting_structure": "a calculated one from the Alexandria database"}, "ground_state": {"method": "r²SCAN+U+rVV10", "program": "our DFT code", "energy_above_hull_meV_per_atom": 80, "magnetic_order": "antiferromagnetic"}, "notes_on_the_results": {"notes": ["The remaining notes are on the crystal's structure and ground state.", "The electrons with a U may settle in several states, and this is the lowest that a search found in this cell.", "The crystal has moments on Ag, which has no U, and in our tests on such compounds so narrow a gap in r²SCAN+U+rVV10 was typically a seventh of HSE06's."]}, "run_times": {"this_property": ["Our DFT code, r²SCAN+U+rVV10 single point with density of states (18 atoms, 75 k-points, 500-point k-mesh for the density of states, spin-polarised): 79 s on 16 vCPUs (Intel Xeon)."]}}